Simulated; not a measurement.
{"formula": "La4RuGa3", "space_group": "Pmm2", "property": "relaxed structure and formation energy", "method": {"name": "r²SCAN", "program": "dft", "known_error": "On alloys and other crystals with few anions or none in our tests, it missed measured formation enthalpies by 0.05 eV per atom and volumes by 1.5% on average. Its competing phases and elements may have used any of our builds. Put on one zero, their energies agreed within 0.13 meV per atom in nine of ten, but about one magnetic run in fifty ended in another state."}, "notes": ["The hull is built from a list of measured and predicted phases of these elements, in the same method. Most of those were relaxed by a learned potential and then loosely by DFT, which in a few left the potential's cell as it was.", "In our tests the cohesive energies of 22 transition metals missed by 0.4 eV per atom on average, and a compound carries its elements' errors in proportion.", "The states at the Fermi level are averaged over about 0.1 eV.", "A label such as La1 counts that element's sites, in the structure's order.", "The formation energy is relative to double hcp La, hcp Ru and α-Ga.", "Our list of phases has no other structure of this formula, so none was compared."], "caution": "Some of these results are doubtful; see the notes after them.", "values": {"formation_energy_eV_per_atom": -0.569, "energy_above_hull_meV_per_atom": 53, "cohesive_energy_eV_per_atom": 4.39, "band_gap_eV": 0.0, "states_at_fermi_level_per_eV_per_atom": 0.71, "unenhanced_sommerfeld_coefficient_mJ_per_K2_per_mol_of_atoms": 1.68, "density_g_per_cm3": 6.77, "volume_Å3_per_atom": 26.56, "magnetic_order": "ferromagnetic", "kind_of_order_is_decided_in_this_method": false, "net_moment_μB_per_formula_unit": 0.49, "dimensions_of_bonding": 3, "is_polar": true, "nearest_neighbours_Å": {"La–Ru": 2.43, "Ga–Ga": 2.6, "Ru–Ga": 2.78, "La–Ga": 3.14}, "neighbours": {"La1": "1 Ru at 2.43 Å, 6 Ga (4 at 3.30 and 2 at 3.46 Å) and 6 La (4 at 3.76 and 2 at 3.97 Å)", "La2": "5 Ga (4 at 3.24 and 1 at 3.26 Å), 2 Ru at 3.54 Å and 6 La (2 at 3.69 and 4 at 3.98 Å)", "La3": "7 Ga (4 at 3.21, 2 at 3.25 and 1 at 3.36 Å) and 6 La (2 at 3.97 and 4 at 3.98 Å)", "La4": "4 Ru at 3.14 Å, 3 Ga (2 at 3.14 and 1 at 3.17 Å) and 6 La (2 at 3.69 and 4 at 3.76 Å)", "Ru": "7 La (1 at 2.43, 4 at 3.14 and 2 at 3.54 Å) and 2 Ga at 2.78 Å", "Ga1": "2 Ga at 2.60 Å (109° apart) and 5 La (4 at 3.21 and 1 at 3.26 Å)", "Ga2": "2 Ru at 2.78 Å (99° apart) and 7 La (2 at 3.14, 4 at 3.24 and 1 at 3.36 Å)", "Ga3": "2 Ga at 2.60 Å (109° apart) and 7 La (1 at 3.17, 2 at 3.25 and 4 at 3.30 Å)"}, "lowest_mixture_of_other_formulas": [{"formula": "LaGa", "space_group": "Cmcm", "share_of_atoms": 0.583, "formation_energy_eV_per_atom": -0.69, "structure_is_from": "the Materials Project"}, {"formula": "La5Ru3Ga2", "space_group": "I2_13", "share_of_atoms": 0.417, "formation_energy_eV_per_atom": -0.526, "structure_is_by_analogy": true}], "energy_above_that_mixture_meV_per_atom": 53}, "structure": {"cell": {"a": 4.223, "b": 4.589, "c": 10.964}, "sites": [["La", "1a", 0, 0, 0], ["La", "1b", 0, 0.5, 0.4671], ["La", "1c", 0.5, 0, 0.6932], ["La", "1d", 0.5, 0.5, 0.1913], ["Ru", "1a", 0, 0, 0.2215], ["Ga", "1b", 0, 0.5, 0.7643], ["Ga", "1c", 0.5, 0, 0.3864], ["Ga", "1d", 0.5, 0.5, 0.9026]], "relaxed_in": "r²SCAN", "before_relaxation": {"source": "a calculated one from the Alexandria database", "space_group": "Pmm2", "cell": {"a": 4.277, "b": 4.477, "c": 11.123}, "sites": [["La", "1a", 0, 0, 0], ["La", "1b", 0, 0.5, 0.4759], ["La", "1c", 0.5, 0, 0.7008], ["La", "1d", 0.5, 0.5, 0.2055], ["Ru", "1a", 0, 0, 0.2634], ["Ga", "1b", 0, 0.5, 0.7741], ["Ga", "1c", 0.5, 0, 0.4041], ["Ga", "1d", 0.5, 0.5, 0.9147]]}}, "notes_on_the_results": {"notes": ["DFT reaches this structure both by itself and after a learned potential has taken the relaxation's first steps. No distortion of lower symmetry was looked for, except any that an order of spins or orbitals brings, so the crystal may be unstable against one.", "The crystal's relaxation moved far from the starting structure.", "The magnetic order is undecided, since a rougher run with opposed spins, which are slight within the atomic spheres, ended near or below parallel spins and wasn't followed up. DFT often gives a metal weak moments that the real one lacks, so this one's may not be real."]}, "run_times": {"relaxation_and_ground_state": ["The learned potential PET-MAD, first guess at the structure, which DFT may not use (8 atoms): 14 s on 4 vCPUs (AMD EPYC).", "r²SCAN single point, 10 runs (8 atoms): from 16 s (168 k-points, light settings) to 54 s (168 k-points, spin-polarised, light settings) on 4 vCPUs (AMD EPYC), summing to 6.5 min.", "r²SCAN single point, 5 runs (spin-polarised): from 31 s (16 atoms, 96 k-points, light settings) to 48 s (16 atoms, 90 k-points, light settings) on 16 vCPUs (AMD EPYC), summing to 3.2 min.", "r²SCAN relaxation, 2 runs (8 atoms, spin-polarised): 39 s (192 k-points, 6 steps) and 53 s (80 k-points, 13 steps) on 16 vCPUs (AMD EPYC).", "r²SCAN single point with band energies (8 atoms, 432 k-points, bands at 197 k-points, spin-polarised): 54 s on 16 vCPUs (AMD EPYC).", "Together these used 2.0 vCPU-hours."]}}